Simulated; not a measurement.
{"material": "amorphous Zr₀.₉Ti₀.₁O₁.₂₂N₀.₅₂ on GaN", "family": "amorphous insulators on GaN and silicon carbide", "design": {"channel": "GaN", "host": "Zr", "guest": "Ti", "share": 0.1, "nitrogen": 0.3}, "what": "one periodic stack of amorphous Zr₀.₉Ti₀.₁O₁.₂₂N₀.₅₂ and GaN(0001), with two interfaces", "formula": "Ga120Ti4Zr36H18N144O53", "method": "Quenched from the melt with the learned potential PET-MAD, and partly relaxed in r²SCAN with the channel's inner planes held. The barriers use this stack's line-up, HSE06 edges for the channel, and dielectric-dependent PBE0 edges for the vibrating glass. The channel is two mirrored halves, whose backs are capped with hydrogen and face each other across a gap.", "check_against_measurements": {"summary": "Barriers for holes were compared with 18 photoemission values from three groups, mostly of simple oxides on GaN. A change of insulator within one group's values was 0.63 eV off, against 1.03 eV for predicting no change, but among the metal oxides alone it was hardly better than predicting no change. Barriers for electrons failed the same check (1.6 eV off, no better than no change), and oxynitrides, the interface's own dipole and the other properties are unchecked.", "properties": {"barrier for holes": {"bar": "missed, with an error in a change of 0.63 eV, where 0.5 was allowed and predicting no change gives 1.03", "least_change_taken_as_resolved": "0.65 eV"}}, "failed": {"barrier for electrons": "an error in a change of 1.63 eV, against a bar of 0.50 and 1.60 for predicting no change"}}, "known_limit": "Against 12 measured cases on GaN and SiC, ten of this method's conduction edges were within about 0.8 eV, as often high as low. MgO's was about 3 eV too low, and that of an oxide of Al and Ti 1.5 eV too high. So a change in the barrier for electrons between insulators was no better than predicting none.", "caveats": ["By our own rule, a cell is partly crystallised if its cations' strongest Bragg peak is over half a perfect crystal's. Glassy ones have 0.15 to 0.4 of it, and some lie between.", "The hybrid's gaps of these glasses can miss those of real films by about 2 eV either way. Silica's is 9.9 eV against a measured 8.9 (Afanas'ev and Stesmans, 2000), and MgO's barriers on GaN are 2.3 eV for holes and 0.1 for electrons, against a measured 1.2 and 2.8 (Supardan and colleagues, 2019)."], "against_photoemission": "This very pair wasn't compared. In the check's ZrO₂ on GaN, the insulator's conduction edge over the channel's valence edge is 0.32 eV below one group's measured value, and the barrier for holes is 0.75 eV above one group's measured value. Nitrogen moves the valence edge, and this design may miss by another amount.", "quench_ps": 13.8, "partly_crystallised": false, "strongest_bragg_peak_of_the_cations": 0.299, "barriers_ev": {"electrons": 0.978, "holes": -0.3}, "r2scan_gap_at_one_k_point_ev": 1.871, "largest_force_left_ev_angstrom": 0.055, "structure_from_learned_potential": {"lattice_angstrom": [[9.567, 5.524, 0.0], [-9.567, 5.524, 0.0], [0.0, 0.0, 44.991]], "sites_fractional": [["Ga", 0.0027, 0.5019, 0.6238], ["Ga", 0.1683, 0.8369, 0.6225], ["Ga", 0.9988, 0.9985, 0.6227], ["Ga", 0.1697, 0.3389, 0.6239], ["Ga", 0.3357, 0.6713, 0.6226], ["Ga", 0.3358, 0.1696, 0.6206], ["Ga", 0.502, 0.5041, 0.6228], ["Ga", 0.6678, 0.8367, 0.6212], ["Ga", 0.5036, 0.0048, 0.6231], ["Ga", 0.6692, 0.336, 0.622], ["Ga", 0.8373, 0.6713, 0.6237], ["Ga", 0.8365, 0.1738, 0.6247], ["N", 0.1679, 0.6689, 0.6094], ["N", 0.3364, 0.0023, 0.6087], ["N", 0.1666, 0.17, 0.6095], ["N", 0.3352, 0.5039, 0.6096], ["N", 0.5005, 0.8373, 0.6087], ["N", 0.5026, 0.3375, 0.6088], ["N", 0.6687, 0.6698, 0.609], ["N", 0.8348, 0.0058, 0.6091], ["N", 0.6694, 0.1696, 0.6092], ["N", 0.8371, 0.5026, 0.6094], ["N", 0.0025, 0.8356, 0.6084], ["N", 0.0034, 0.3364, 0.6096], ["Ga", 0.1665, 0.6667, 0.5659], ["Ga", 0.3337, 0.9997, 0.5653], ["Ga", 0.166, 0.1672, 0.5658], ["Ga", 0.3334, 0.5003, 0.5658], ["Ga", 0.4999, 0.8339, 0.5654], ["Ga", 0.5007, 0.3342, 0.5653], ["Ga", 0.6672, 0.667, 0.5656], ["Ga", 0.8339, 0.0014, 0.5657], ["Ga", 0.6673, 0.1667, 0.5657], ["Ga", 0.8344, 0.5007, 0.5659], ["Ga", 0.0002, 0.8334, 0.5655], ["Ga", 0.0003, 0.3336, 0.5661], ["N", 0.0, 0.5, 0.5517], ["N", 0.1667, 0.8333, 0.5517], ["N", 0.0, 0.0, 0.5517], ["N", 0.1667, 0.3333, 0.5517], ["N", 0.3333, 0.6667, 0.5517], ["N", 0.3333, 0.1667, 0.5517], ["N", 0.5, 0.5, 0.5517], ["N", 0.6667, 0.8333, 0.5517], ["N", 0.5, 0.0, 0.5517], ["N", 0.6667, 0.3333, 0.5517], ["N", 0.8333, 0.6667, 0.5517], ["N", 0.8333, 0.1667, 0.5517], ["Ga", 0.0, 0.5, 0.5082], ["Ga", 0.1667, 0.8333, 0.5082], ["Ga", 0.0, 0.0, 0.5082], ["Ga", 0.1667, 0.3333, 0.5082], ["Ga", 0.3333, 0.6667, 0.5082], ["Ga", 0.3333, 0.1667, 0.5082], ["Ga", 0.5, 0.5, 0.5082], ["Ga", 0.6667, 0.8333, 0.5082], ["Ga", 0.5, 0.0, 0.5082], ["Ga", 0.6667, 0.3333, 0.5082], ["Ga", 0.8333, 0.6667, 0.5082], ["Ga", 0.8333, 0.1667, 0.5082], ["N", 0.1667, 0.6667, 0.4939], ["N", 0.3333, 1.0, 0.4939], ["N", 0.1667, 0.1667, 0.4939], ["N", 0.3333, 0.5, 0.4939], ["N", 0.5, 0.8333, 0.4939], ["N", 0.5, 0.3333, 0.4939], ["N", 0.6667, 0.6667, 0.4939], ["N", 0.8333, 1.0, 0.4939], ["N", 0.6667, 0.1667, 0.4939], ["N", 0.8333, 0.5, 0.4939], ["N", 0.0, 0.8333, 0.4939], ["N", 1.0, 0.3333, 0.4939], ["Ga", 0.1667, 0.6667, 0.4504], ["Ga", 0.3333, 1.0, 0.4504], ["Ga", 0.1667, 0.1667, 0.4504], ["Ga", 0.3333, 0.5, 0.4504], ["Ga", 0.5, 0.8333, 0.4504], ["Ga", 0.5, 0.3333, 0.4504], ["Ga", 0.6667, 0.6667, 0.4504], ["Ga", 0.8333, 1.0, 0.4504], ["Ga", 0.6667, 0.1667, 0.4504], ["Ga", 0.8333, 0.5, 0.4504], ["Ga", 0.0, 0.8333, 0.4504], ["Ga", 1.0, 0.3333, 0.4504], ["N", 0.0, 0.5, 0.4362], ["N", 0.1667, 0.8333, 0.4362], ["N", 0.0, 0.0, 0.4362], ["N", 0.1667, 0.3333, 0.4362], ["N", 0.3333, 0.6667, 0.4362], ["N", 0.3333, 0.1667, 0.4362], ["N", 0.5, 0.5, 0.4362], ["N", 0.6667, 0.8333, 0.4362], ["N", 0.5, 0.0, 0.4362], ["N", 0.6667, 0.3333, 0.4362], ["N", 0.8333, 0.6667, 0.4362], ["N", 0.8333, 0.1667, 0.4362], ["Ga", 0.0, 0.5, 0.3927], ["Ga", 0.1667, 0.8333, 0.3927], ["Ga", 0.0, 0.0, 0.3927], ["Ga", 0.1667, 0.3333, 0.3927], ["Ga", 0.3333, 0.6667, 0.3927], ["Ga", 0.3333, 0.1667, 0.3927], ["Ga", 0.5, 0.5, 0.3927], ["Ga", 0.6667, 0.8333, 0.3927], ["Ga", 0.5, 0.0, 0.3927], ["Ga", 0.6667, 0.3333, 0.3927], ["Ga", 0.8333, 0.6667, 0.3927], ["Ga", 0.8333, 0.1667, 0.3927], ["N", 0.1667, 0.6667, 0.3785], ["N", 0.3333, 1.0, 0.3785], ["N", 0.1667, 0.1667, 0.3785], ["N", 0.3333, 0.5, 0.3785], ["N", 0.5, 0.8333, 0.3785], ["N", 0.5, 0.3333, 0.3785], ["N", 0.6667, 0.6667, 0.3785], ["N", 0.8333, 1.0, 0.3785], ["N", 0.6667, 0.1667, 0.3785], ["N", 0.8333, 0.5, 0.3785], ["N", 0.0, 0.8333, 0.3785], ["N", 1.0, 0.3333, 0.3785], ["H", 0.3333, 1.0, 0.3558], ["H", 0.1667, 0.1667, 0.3558], ["H", 0.3333, 0.5, 0.3558], ["H", 0.5, 0.8333, 0.3558], ["H", 0.6667, 0.6667, 0.3558], ["H", 0.6667, 0.1667, 0.3558], ["H", 0.8333, 0.5, 0.3558], ["H", 0.0, 0.8333, 0.3558], ["H", 1.0, 0.3333, 0.3558], ["Ga", 0.9983, 0.4923, 0.0032], ["Ga", 0.1627, 0.8269, 0.9999], ["Ga", 0.0009, 0.9954, 0.9995], ["Ga", 0.1715, 0.3311, 0.0005], ["Ga", 0.3361, 0.6629, 0.0005], ["Ga", 0.331, 0.1621, 0.0002], ["Ga", 0.5041, 0.4989, 0.9973], ["Ga", 0.6709, 0.8338, 0.9973], ["Ga", 0.4994, 0.9962, 0.0079], ["Ga", 0.6707, 0.3304, 0.0004], ["Ga", 0.837, 0.6646, 0.9986], ["Ga", 0.8357, 0.1608, 0.9994], ["N", 0.1673, 0.6613, 0.0146], ["N", 0.3319, 0.9957, 0.0146], ["N", 0.1661, 0.1619, 0.015], ["N", 0.3397, 0.4991, 0.0146], ["N", 0.5044, 0.8313, 0.0142], ["N", 0.502, 0.3304, 0.0128], ["N", 0.6687, 0.667, 0.0124], ["N", 0.8334, 0.9959, 0.0133], ["N", 0.6688, 0.1631, 0.0144], ["N", 0.8337, 0.4968, 0.0151], ["N", 0.9988, 0.8285, 0.0149], ["N", 0.0008, 0.3261, 0.0145], ["Ga", 0.1671, 0.6664, 0.0579], ["Ga", 0.3312, 0.9996, 0.0586], ["Ga", 0.166, 0.1658, 0.0578], ["Ga", 0.3347, 0.4996, 0.0576], ["Ga", 0.501, 0.8311, 0.0584], ["Ga", 0.5001, 0.3337, 0.057], ["Ga", 0.6669, 0.6666, 0.0565], ["Ga", 0.8333, 0.9989, 0.0572], ["Ga", 0.6689, 0.1682, 0.0586], ["Ga", 0.8334, 0.5007, 0.0581], ["Ga", 0.9992, 0.8325, 0.0576], ["Ga", 0.0007, 0.332, 0.058], ["N", 0.0, 0.5, 0.072], ["N", 0.1667, 0.8333, 0.072], ["N", 0.0, 0.0, 0.072], ["N", 0.1667, 0.3333, 0.072], ["N", 0.3333, 0.6667, 0.072], ["N", 0.3333, 0.1667, 0.072], ["N", 0.5, 0.5, 0.072], ["N", 0.6667, 0.8333, 0.072], ["N", 0.5, 0.0, 0.072], ["N", 0.6667, 0.3333, 0.072], ["N", 0.8333, 0.6667, 0.072], ["N", 0.8333, 0.1667, 0.072], ["Ga", 0.0, 0.5, 0.1155], ["Ga", 0.1667, 0.8333, 0.1155], ["Ga", 0.0, 0.0, 0.1155], ["Ga", 0.1667, 0.3333, 0.1155], ["Ga", 0.3333, 0.6667, 0.1155], ["Ga", 0.3333, 0.1667, 0.1155], ["Ga", 0.5, 0.5, 0.1155], ["Ga", 0.6667, 0.8333, 0.1155], ["Ga", 0.5, 0.0, 0.1155], ["Ga", 0.6667, 0.3333, 0.1155], ["Ga", 0.8333, 0.6667, 0.1155], ["Ga", 0.8333, 0.1667, 0.1155], ["N", 0.1667, 0.6667, 0.1297], ["N", 0.3333, 1.0, 0.1297], ["N", 0.1667, 0.1667, 0.1297], ["N", 0.3333, 0.5, 0.1297], ["N", 0.5, 0.8333, 0.1297], ["N", 0.5, 0.3333, 0.1297], ["N", 0.6667, 0.6667, 0.1297], ["N", 0.8333, 1.0, 0.1297], ["N", 0.6667, 0.1667, 0.1297], ["N", 0.8333, 0.5, 0.1297], ["N", 0.0, 0.8333, 0.1297], ["N", 1.0, 0.3333, 0.1297], ["Ga", 0.1667, 0.6667, 0.1732], ["Ga", 0.3333, 1.0, 0.1732], ["Ga", 0.1667, 0.1667, 0.1732], ["Ga", 0.3333, 0.5, 0.1732], ["Ga", 0.5, 0.8333, 0.1732], ["Ga", 0.5, 0.3333, 0.1732], ["Ga", 0.6667, 0.6667, 0.1732], ["Ga", 0.8333, 1.0, 0.1732], ["Ga", 0.6667, 0.1667, 0.1732], ["Ga", 0.8333, 0.5, 0.1732], ["Ga", 0.0, 0.8333, 0.1732], ["Ga", 1.0, 0.3333, 0.1732], ["N", 0.0, 0.5, 0.1874], ["N", 0.1667, 0.8333, 0.1874], ["N", 0.0, 0.0, 0.1874], ["N", 0.1667, 0.3333, 0.1874], ["N", 0.3333, 0.6667, 0.1874], ["N", 0.3333, 0.1667, 0.1874], ["N", 0.5, 0.5, 0.1874], ["N", 0.6667, 0.8333, 0.1874], ["N", 0.5, 0.0, 0.1874], ["N", 0.6667, 0.3333, 0.1874], ["N", 0.8333, 0.6667, 0.1874], ["N", 0.8333, 0.1667, 0.1874], ["Ga", 0.0, 0.5, 0.2309], ["Ga", 0.1667, 0.8333, 0.2309], ["Ga", 0.0, 0.0, 0.2309], ["Ga", 0.1667, 0.3333, 0.2309], ["Ga", 0.3333, 0.6667, 0.2309], ["Ga", 0.3333, 0.1667, 0.2309], ["Ga", 0.5, 0.5, 0.2309], ["Ga", 0.6667, 0.8333, 0.2309], ["Ga", 0.5, 0.0, 0.2309], ["Ga", 0.6667, 0.3333, 0.2309], ["Ga", 0.8333, 0.6667, 0.2309], ["Ga", 0.8333, 0.1667, 0.2309], ["N", 0.1667, 0.6667, 0.2451], ["N", 0.3333, 1.0, 0.2451], ["N", 0.1667, 0.1667, 0.2451], ["N", 0.3333, 0.5, 0.2451], ["N", 0.5, 0.8333, 0.2451], ["N", 0.5, 0.3333, 0.2451], ["N", 0.6667, 0.6667, 0.2451], ["N", 0.8333, 1.0, 0.2451], ["N", 0.6667, 0.1667, 0.2451], ["N", 0.8333, 0.5, 0.2451], ["N", 0.0, 0.8333, 0.2451], ["N", 1.0, 0.3333, 0.2451], ["H", 0.3333, 1.0, 0.2678], ["H", 0.1667, 0.1667, 0.2678], ["H", 0.3333, 0.5, 0.2678], ["H", 0.5, 0.8333, 0.2678], ["H", 0.6667, 0.6667, 0.2678], ["H", 0.6667, 0.1667, 0.2678], ["H", 0.8333, 0.5, 0.2678], ["H", 0.0, 0.8333, 0.2678], ["H", 1.0, 0.3333, 0.2678], ["O", 0.185, 0.3463, 0.6665], ["N", 0.8449, 0.3653, 0.7181], ["N", 0.044, 0.243, 0.8541], ["Zr", 0.9515, 0.1176, 0.8152], ["N", 0.7492, 0.6396, 0.7805], ["Zr", 0.2808, 0.4234, 0.8061], ["O", 0.9998, 0.9768, 0.9595], ["N", 0.3444, 0.6773, 0.9587], ["Zr", 0.7892, 0.4728, 0.8648], ["O", 0.4466, 0.5765, 0.7799], ["O", 0.3237, 0.8182, 0.7719], ["O", 0.3238, 0.9742, 0.9101], ["Zr", 0.4792, 0.6518, 0.9343], ["O", 0.1771, 0.16, 0.9113], ["Zr", 0.6767, 0.5064, 0.6862], ["O", 0.7872, 0.1417, 0.8271], ["Zr", 0.4997, 0.6986, 0.8553], ["O", 0.8083, 0.8574, 0.7157], ["Zr", 0.9365, 0.7856, 0.8034], ["O", 0.4677, 0.1116, 0.8089], ["Zr", 0.174, 0.8772, 0.7569], ["N", 0.644, 0.6588, 0.8397], ["O", 0.6818, 0.4325, 0.8246], ["O", 0.8748, 0.3963, 0.7916], ["O", 0.1799, 0.8383, 0.664], ["N", 0.1524, 0.8149, 0.9585], ["O", 0.397, 0.9726, 0.8589], ["Zr", 0.1707, 0.6707, 0.6911], ["O", 0.6441, 0.8418, 0.7666], ["O", 0.7028, 0.3281, 0.9595], ["N", 0.5846, 0.7888, 0.897], ["O", 0.5042, 0.0153, 0.6653], ["O", 0.347, 0.6885, 0.6644], ["Zr", 0.3792, 0.8969, 0.8161], ["Zr", 0.055, 0.5581, 0.8116], ["Zr", 0.2047, 0.8277, 0.8776], ["N", 0.6696, 0.2495, 0.8583], ["O", 0.8616, 0.981, 0.894], ["O", 0.3135, 0.1462, 0.9592], ["Zr", 0.3312, 0.3148, 0.935], ["O", 0.6703, 0.0183, 0.714], ["Zr", 0.37, 0.484, 0.7006], ["O", 0.5035, 0.2932, 0.9097], ["N", 0.177, 0.6435, 0.8971], ["N", 0.1937, 0.5269, 0.7177], ["Zr", 0.8403, 0.5031, 0.7565], ["Zr", 0.1648, 0.1598, 0.6854], ["N", 0.0156, 0.6709, 0.7806], ["Zr", 0.0921, 0.0911, 0.8723], ["Zr", 0.1434, 0.9712, 0.9354], ["Zr", 0.9558, 0.8076, 0.6979], ["O", 0.2059, 0.3385, 0.9611], ["N", 0.5421, 0.4834, 0.7222], ["Zr", 0.4528, 0.2892, 0.7464], ["Ti", 0.7237, 0.0173, 0.7561], ["N", 0.837, 0.6708, 0.665], ["N", 0.1571, 0.996, 0.7115], ["Zr", 0.8435, 0.7897, 0.8715], ["Zr", 0.6871, 0.4781, 0.9335], ["O", 0.4342, 0.3557, 0.7969], ["Zr", 0.1061, 0.1242, 0.7519], ["Zr", 0.3352, 0.0144, 0.6906], ["O", 0.7454, 0.5954, 0.8935], ["Zr", 0.2957, 0.1367, 0.809], ["Zr", 0.8341, 0.0124, 0.6849], ["Zr", 0.5043, 0.8345, 0.6913], ["N", 0.0496, 0.8799, 0.8896], ["O", 0.272, 0.1537, 0.8528], ["O", 0.8059, 0.6248, 0.7226], ["O", 0.5098, 0.8315, 0.826], ["O", 0.1841, 0.9209, 0.8061], ["O", 0.9823, 0.3183, 0.9077], ["N", 0.1785, 0.5092, 0.7866], ["O", 0.3223, 0.1553, 0.6619], ["O", 0.2083, 0.729, 0.8362], ["Ti", 0.609, 0.5342, 0.808], ["O", 0.8012, 0.3977, 0.9077], ["O", 0.3297, 0.4822, 0.9065], ["O", 0.6589, 0.8598, 0.6623], ["O", 0.3443, 0.8524, 0.712], ["O", 0.8193, 0.6271, 0.9588], ["O", 0.6566, 0.8398, 0.9546], ["O", 0.9583, 0.4414, 0.8543], ["O", 0.9063, 0.0964, 0.769], ["O", 0.9963, 0.1634, 0.7124], ["O", 0.3076, 0.5195, 0.8468], ["O", 0.678, 0.0916, 0.904], ["Zr", 0.6595, 0.6869, 0.7432], ["O", 0.6436, 0.3487, 0.7662], ["Zr", 0.8384, 0.2209, 0.8704], ["Zr", 0.6868, 0.2091, 0.6948], ["N", 0.8403, 0.1947, 0.6674], ["O", 0.0048, 0.9095, 0.7643], ["O", 0.9968, 0.4704, 0.9606], ["O", 0.8233, 0.1579, 0.9578], ["N", 0.2703, 0.2898, 0.7233], ["Zr", 0.5099, 0.1304, 0.8911], ["Ti", 0.8614, 0.319, 0.9394], ["Ti", 0.7137, 0.9464, 0.9179], ["O", 0.6485, 0.0991, 0.7749], ["O", 0.4975, 0.1812, 0.7133], ["O", 0.6652, 0.3381, 0.6638], ["N", 0.9861, 0.9899, 0.6649], ["N", 0.1535, 0.2125, 0.7948], ["N", 0.9387, 0.9429, 0.8346], ["Zr", 0.0093, 0.3535, 0.6982], ["O", 0.5052, 0.5021, 0.6643], ["N", 0.4812, 0.6871, 0.7206], ["Zr", 0.3301, 0.6475, 0.757], ["O", 0.0352, 0.506, 0.6651], ["Zr", 0.1566, 0.4522, 0.8829], ["Zr", 0.6811, 0.2441, 0.8085], ["Zr", 0.1632, 0.6538, 0.9427], ["N", 0.5174, 0.5, 0.9535], ["N", 0.288, 0.0999, 0.7614], ["O", 0.9161, 0.6738, 0.8436], ["O", 0.0679, 0.7236, 0.7207]]}, "structure_after_r2scan": {"lattice_angstrom": [[9.567, 5.524, 0.0], [-9.567, 5.524, 0.0], [0.0, 0.0, 44.991]], "sites_fractional": [["Ga", 0.0017, 0.5016, 0.6243], ["Ga", 0.1665, 0.8356, 0.623], ["Ga", 0.9975, 0.9983, 0.6236], ["Ga", 0.169, 0.3384, 0.6244], ["Ga", 0.3339, 0.6709, 0.6228], ["Ga", 0.334, 0.1691, 0.6212], ["Ga", 0.5009, 0.5041, 0.6231], ["Ga", 0.667, 0.8369, 0.6215], ["Ga", 0.5022, 0.0047, 0.6233], ["Ga", 0.6676, 0.3359, 0.6224], ["Ga", 0.8363, 0.671, 0.6244], ["Ga", 0.8353, 0.174, 0.6255], ["N", 0.1665, 0.6685, 0.6093], ["N", 0.3346, 0.0018, 0.6089], ["N", 0.1656, 0.1697, 0.6096], ["N", 0.3343, 0.5038, 0.6096], ["N", 0.4995, 0.8372, 0.6088], ["N", 0.501, 0.337, 0.6089], ["N", 0.6678, 0.6699, 0.6091], ["N", 0.834, 0.0058, 0.6092], ["N", 0.6682, 0.1699, 0.6093], ["N", 0.836, 0.5021, 0.6096], ["N", 0.0015, 0.8355, 0.6087], ["N", 0.0028, 0.3366, 0.6098], ["Ga", 0.1662, 0.6666, 0.566], ["Ga", 0.3335, 0.9997, 0.5657], ["Ga", 0.1657, 0.167, 0.5661], ["Ga", 0.3332, 0.5002, 0.566], ["Ga", 0.4998, 0.834, 0.5656], ["Ga", 0.5004, 0.334, 0.5656], ["Ga", 0.6672, 0.6671, 0.5659], ["Ga", 0.8339, 0.0016, 0.5661], ["Ga", 0.6673, 0.1669, 0.566], ["Ga", 0.8344, 0.5007, 0.5662], ["Ga", 0.0, 0.8335, 0.5658], ["Ga", 0.0002, 0.3335, 0.5664], ["N", 0.0, 0.5, 0.5517], ["N", 0.1667, 0.8333, 0.5517], ["N", 0.0, 0.0, 0.5517], ["N", 0.1667, 0.3333, 0.5517], ["N", 0.3333, 0.6667, 0.5517], ["N", 0.3333, 0.1667, 0.5517], ["N", 0.5, 0.5, 0.5517], ["N", 0.6667, 0.8333, 0.5517], ["N", 0.5, 0.0, 0.5517], ["N", 0.6667, 0.3333, 0.5517], ["N", 0.8333, 0.6667, 0.5517], ["N", 0.8333, 0.1667, 0.5517], ["Ga", 0.0, 0.5, 0.5082], ["Ga", 0.1667, 0.8333, 0.5082], ["Ga", 0.0, 0.0, 0.5082], ["Ga", 0.1667, 0.3333, 0.5082], ["Ga", 0.3333, 0.6667, 0.5082], ["Ga", 0.3333, 0.1667, 0.5082], ["Ga", 0.5, 0.5, 0.5082], ["Ga", 0.6667, 0.8333, 0.5082], ["Ga", 0.5, 0.0, 0.5082], ["Ga", 0.6667, 0.3333, 0.5082], ["Ga", 0.8333, 0.6667, 0.5082], ["Ga", 0.8333, 0.1667, 0.5082], ["N", 0.1667, 0.6667, 0.4939], ["N", 0.3333, 1.0, 0.4939], ["N", 0.1667, 0.1667, 0.4939], ["N", 0.3333, 0.5, 0.4939], ["N", 0.5, 0.8333, 0.4939], ["N", 0.5, 0.3333, 0.4939], ["N", 0.6667, 0.6667, 0.4939], ["N", 0.8333, 1.0, 0.4939], ["N", 0.6667, 0.1667, 0.4939], ["N", 0.8333, 0.5, 0.4939], ["N", 0.0, 0.8333, 0.4939], ["N", 1.0, 0.3333, 0.4939], ["Ga", 0.1667, 0.6667, 0.4504], ["Ga", 0.3333, 1.0, 0.4504], ["Ga", 0.1667, 0.1667, 0.4504], ["Ga", 0.3333, 0.5, 0.4504], ["Ga", 0.5, 0.8333, 0.4504], ["Ga", 0.5, 0.3333, 0.4504], ["Ga", 0.6667, 0.6667, 0.4504], ["Ga", 0.8333, 1.0, 0.4504], ["Ga", 0.6667, 0.1667, 0.4504], ["Ga", 0.8333, 0.5, 0.4504], ["Ga", 0.0, 0.8333, 0.4504], ["Ga", 1.0, 0.3333, 0.4504], ["N", 0.0, 0.5, 0.4362], ["N", 0.1667, 0.8333, 0.4362], ["N", 0.0, 0.0, 0.4362], ["N", 0.1667, 0.3333, 0.4362], ["N", 0.3333, 0.6667, 0.4362], ["N", 0.3333, 0.1667, 0.4362], ["N", 0.5, 0.5, 0.4362], ["N", 0.6667, 0.8333, 0.4362], ["N", 0.5, 0.0, 0.4362], ["N", 0.6667, 0.3333, 0.4362], ["N", 0.8333, 0.6667, 0.4362], ["N", 0.8333, 0.1667, 0.4362], ["Ga", 0.0, 0.5, 0.3927], ["Ga", 0.1667, 0.8333, 0.3927], ["Ga", 0.0, 0.0, 0.3927], ["Ga", 0.1667, 0.3333, 0.3927], ["Ga", 0.3333, 0.6667, 0.3927], ["Ga", 0.3333, 0.1667, 0.3927], ["Ga", 0.5, 0.5, 0.3927], ["Ga", 0.6667, 0.8333, 0.3927], ["Ga", 0.5, 0.0, 0.3927], ["Ga", 0.6667, 0.3333, 0.3927], ["Ga", 0.8333, 0.6667, 0.3927], ["Ga", 0.8333, 0.1667, 0.3927], ["N", 0.1667, 0.6667, 0.3785], ["N", 0.3333, 1.0, 0.3785], ["N", 0.1667, 0.1667, 0.3785], ["N", 0.3333, 0.5, 0.3785], ["N", 0.5, 0.8333, 0.3785], ["N", 0.5, 0.3333, 0.3785], ["N", 0.6667, 0.6667, 0.3785], ["N", 0.8333, 1.0, 0.3785], ["N", 0.6667, 0.1667, 0.3785], ["N", 0.8333, 0.5, 0.3785], ["N", 0.0, 0.8333, 0.3785], ["N", 1.0, 0.3333, 0.3785], ["H", 0.3333, 1.0, 0.3558], ["H", 0.1667, 0.1667, 0.3558], ["H", 0.3333, 0.5, 0.3558], ["H", 0.5, 0.8333, 0.3558], ["H", 0.6667, 0.6667, 0.3558], ["H", 0.6667, 0.1667, 0.3558], ["H", 0.8333, 0.5, 0.3558], ["H", 0.0, 0.8333, 0.3558], ["H", 1.0, 0.3333, 0.3558], ["Ga", 0.9963, 0.4934, 0.0031], ["Ga", 0.1599, 0.8278, 0.9998], ["Ga", 0.9986, 0.9961, 0.9999], ["Ga", 0.1695, 0.3318, 0.0005], ["Ga", 0.3336, 0.6636, 0.0005], ["Ga", 0.3285, 0.1631, 0.9999], ["Ga", 0.5013, 0.5002, 0.9971], ["Ga", 0.6685, 0.8345, 0.9969], ["Ga", 0.4978, 0.997, 0.0072], ["Ga", 0.6686, 0.3316, 0.0003], ["Ga", 0.8342, 0.6651, 0.9987], ["Ga", 0.8335, 0.1619, 0.9993], ["N", 0.1651, 0.6622, 0.0147], ["N", 0.3304, 0.9967, 0.0144], ["N", 0.1642, 0.1627, 0.0152], ["N", 0.3375, 0.4999, 0.0148], ["N", 0.5026, 0.8324, 0.0143], ["N", 0.4999, 0.3314, 0.0128], ["N", 0.6664, 0.6681, 0.0126], ["N", 0.8308, 0.9968, 0.0135], ["N", 0.6668, 0.1641, 0.0145], ["N", 0.8322, 0.4975, 0.0152], ["N", 0.9964, 0.829, 0.0152], ["N", 0.9989, 0.3271, 0.0145], ["Ga", 0.1667, 0.6665, 0.0578], ["Ga", 0.3311, 0.9998, 0.0583], ["Ga", 0.1658, 0.166, 0.0577], ["Ga", 0.3345, 0.4997, 0.0574], ["Ga", 0.501, 0.8314, 0.0581], ["Ga", 0.4998, 0.3339, 0.0568], ["Ga", 0.6665, 0.6668, 0.0563], ["Ga", 0.8329, 0.999, 0.057], ["Ga", 0.6686, 0.1682, 0.0583], ["Ga", 0.8333, 0.5008, 0.058], ["Ga", 0.9988, 0.8324, 0.0576], ["Ga", 0.0004, 0.3321, 0.0578], ["N", 0.0, 0.5, 0.072], ["N", 0.1667, 0.8333, 0.072], ["N", 0.0, 0.0, 0.072], ["N", 0.1667, 0.3333, 0.072], ["N", 0.3333, 0.6667, 0.072], ["N", 0.3333, 0.1667, 0.072], ["N", 0.5, 0.5, 0.072], ["N", 0.6667, 0.8333, 0.072], ["N", 0.5, 0.0, 0.072], ["N", 0.6667, 0.3333, 0.072], ["N", 0.8333, 0.6667, 0.072], ["N", 0.8333, 0.1667, 0.072], ["Ga", 0.0, 0.5, 0.1155], ["Ga", 0.1667, 0.8333, 0.1155], ["Ga", 0.0, 0.0, 0.1155], ["Ga", 0.1667, 0.3333, 0.1155], ["Ga", 0.3333, 0.6667, 0.1155], ["Ga", 0.3333, 0.1667, 0.1155], ["Ga", 0.5, 0.5, 0.1155], ["Ga", 0.6667, 0.8333, 0.1155], ["Ga", 0.5, 0.0, 0.1155], ["Ga", 0.6667, 0.3333, 0.1155], ["Ga", 0.8333, 0.6667, 0.1155], ["Ga", 0.8333, 0.1667, 0.1155], ["N", 0.1667, 0.6667, 0.1297], ["N", 0.3333, 1.0, 0.1297], ["N", 0.1667, 0.1667, 0.1297], ["N", 0.3333, 0.5, 0.1297], ["N", 0.5, 0.8333, 0.1297], ["N", 0.5, 0.3333, 0.1297], ["N", 0.6667, 0.6667, 0.1297], ["N", 0.8333, 1.0, 0.1297], ["N", 0.6667, 0.1667, 0.1297], ["N", 0.8333, 0.5, 0.1297], ["N", 0.0, 0.8333, 0.1297], ["N", 1.0, 0.3333, 0.1297], ["Ga", 0.1667, 0.6667, 0.1732], ["Ga", 0.3333, 1.0, 0.1732], ["Ga", 0.1667, 0.1667, 0.1732], ["Ga", 0.3333, 0.5, 0.1732], ["Ga", 0.5, 0.8333, 0.1732], ["Ga", 0.5, 0.3333, 0.1732], ["Ga", 0.6667, 0.6667, 0.1732], ["Ga", 0.8333, 1.0, 0.1732], ["Ga", 0.6667, 0.1667, 0.1732], ["Ga", 0.8333, 0.5, 0.1732], ["Ga", 0.0, 0.8333, 0.1732], ["Ga", 1.0, 0.3333, 0.1732], ["N", 0.0, 0.5, 0.1874], ["N", 0.1667, 0.8333, 0.1874], ["N", 0.0, 0.0, 0.1874], ["N", 0.1667, 0.3333, 0.1874], ["N", 0.3333, 0.6667, 0.1874], ["N", 0.3333, 0.1667, 0.1874], ["N", 0.5, 0.5, 0.1874], ["N", 0.6667, 0.8333, 0.1874], ["N", 0.5, 0.0, 0.1874], ["N", 0.6667, 0.3333, 0.1874], ["N", 0.8333, 0.6667, 0.1874], ["N", 0.8333, 0.1667, 0.1874], ["Ga", 0.0, 0.5, 0.2309], ["Ga", 0.1667, 0.8333, 0.2309], ["Ga", 0.0, 0.0, 0.2309], ["Ga", 0.1667, 0.3333, 0.2309], ["Ga", 0.3333, 0.6667, 0.2309], ["Ga", 0.3333, 0.1667, 0.2309], ["Ga", 0.5, 0.5, 0.2309], ["Ga", 0.6667, 0.8333, 0.2309], ["Ga", 0.5, 0.0, 0.2309], ["Ga", 0.6667, 0.3333, 0.2309], ["Ga", 0.8333, 0.6667, 0.2309], ["Ga", 0.8333, 0.1667, 0.2309], ["N", 0.1667, 0.6667, 0.2451], ["N", 0.3333, 1.0, 0.2451], ["N", 0.1667, 0.1667, 0.2451], ["N", 0.3333, 0.5, 0.2451], ["N", 0.5, 0.8333, 0.2451], ["N", 0.5, 0.3333, 0.2451], ["N", 0.6667, 0.6667, 0.2451], ["N", 0.8333, 1.0, 0.2451], ["N", 0.6667, 0.1667, 0.2451], ["N", 0.8333, 0.5, 0.2451], ["N", 0.0, 0.8333, 0.2451], ["N", 1.0, 0.3333, 0.2451], ["H", 0.3333, 1.0, 0.2678], ["H", 0.1667, 0.1667, 0.2678], ["H", 0.3333, 0.5, 0.2678], ["H", 0.5, 0.8333, 0.2678], ["H", 0.6667, 0.6667, 0.2678], ["H", 0.6667, 0.1667, 0.2678], ["H", 0.8333, 0.5, 0.2678], ["H", 0.0, 0.8333, 0.2678], ["H", 1.0, 0.3333, 0.2678], ["O", 0.1841, 0.3434, 0.6665], ["N", 0.8412, 0.3648, 0.7184], ["N", 0.0321, 0.2412, 0.8551], ["Zr", 0.9399, 0.118, 0.8161], ["N", 0.7471, 0.6514, 0.7814], ["Zr", 0.2785, 0.4244, 0.8046], ["O", 0.9918, 0.9759, 0.9602], ["N", 0.3396, 0.6784, 0.9591], ["Zr", 0.785, 0.4793, 0.8646], ["O", 0.4539, 0.5751, 0.7797], ["O", 0.3245, 0.828, 0.7723], ["O", 0.31, 0.9761, 0.9098], ["Zr", 0.4717, 0.6502, 0.9342], ["O", 0.1648, 0.1611, 0.912], ["Zr", 0.6728, 0.5054, 0.6866], ["O", 0.7759, 0.1433, 0.8279], ["Zr", 0.485, 0.6911, 0.8559], ["O", 0.805, 0.8575, 0.7168], ["Zr", 0.9342, 0.7898, 0.8042], ["O", 0.4622, 0.1128, 0.8106], ["Zr", 0.1718, 0.8774, 0.7572], ["N", 0.629, 0.6508, 0.8407], ["O", 0.688, 0.4418, 0.8235], ["O", 0.876, 0.3939, 0.7909], ["O", 0.1746, 0.8353, 0.6643], ["N", 0.1461, 0.8154, 0.9587], ["O", 0.3908, 0.9665, 0.8599], ["Zr", 0.1665, 0.6673, 0.6921], ["O", 0.6013, 0.8324, 0.7642], ["O", 0.6991, 0.3307, 0.9598], ["N", 0.5824, 0.7862, 0.8969], ["O", 0.5018, 0.0147, 0.6651], ["O", 0.3429, 0.6865, 0.6642], ["Zr", 0.3723, 0.8974, 0.8167], ["Zr", 0.0552, 0.5573, 0.8103], ["Zr", 0.1922, 0.8271, 0.8769], ["N", 0.6599, 0.2546, 0.8588], ["O", 0.8547, 0.9841, 0.8951], ["O", 0.3067, 0.1475, 0.9594], ["Zr", 0.325, 0.3142, 0.9343], ["O", 0.6652, 0.0177, 0.7139], ["Zr", 0.3632, 0.4796, 0.7005], ["O", 0.4951, 0.295, 0.9108], ["N", 0.1714, 0.6474, 0.8971], ["N", 0.1908, 0.5247, 0.7172], ["Zr", 0.8402, 0.5042, 0.7564], ["Zr", 0.1611, 0.1561, 0.6864], ["N", 0.0104, 0.6705, 0.7813], ["Zr", 0.0838, 0.0912, 0.8727], ["Zr", 0.1333, 0.9704, 0.9351], ["Zr", 0.9531, 0.8062, 0.6986], ["O", 0.2025, 0.3405, 0.9613], ["N", 0.5379, 0.4826, 0.7225], ["Zr", 0.4476, 0.2863, 0.7464], ["Ti", 0.7082, 0.0133, 0.7563], ["N", 0.8349, 0.6696, 0.6656], ["N", 0.1558, 0.9935, 0.712], ["Zr", 0.8306, 0.7932, 0.8726], ["Zr", 0.6814, 0.4791, 0.9333], ["O", 0.428, 0.3527, 0.7983], ["Zr", 0.0973, 0.1216, 0.7529], ["Zr", 0.3323, 0.0114, 0.6904], ["O", 0.7403, 0.5977, 0.8943], ["Zr", 0.2899, 0.1375, 0.8097], ["Zr", 0.831, 0.0108, 0.6858], ["Zr", 0.5008, 0.832, 0.6905], ["N", 0.0371, 0.8811, 0.891], ["O", 0.2644, 0.1468, 0.8541], ["O", 0.8009, 0.6245, 0.7232], ["O", 0.4947, 0.8201, 0.8256], ["O", 0.179, 0.9212, 0.8072], ["O", 0.9758, 0.3203, 0.908], ["N", 0.1907, 0.5252, 0.7853], ["O", 0.3181, 0.1533, 0.6623], ["O", 0.1995, 0.7275, 0.8364], ["Ti", 0.6039, 0.5373, 0.8076], ["O", 0.7958, 0.3989, 0.9077], ["O", 0.324, 0.4854, 0.9059], ["O", 0.6583, 0.8594, 0.6623], ["O", 0.3418, 0.8503, 0.712], ["O", 0.8125, 0.6258, 0.9593], ["O", 0.6486, 0.8401, 0.9548], ["O", 0.9532, 0.4451, 0.8549], ["O", 0.8884, 0.0791, 0.7702], ["O", 0.9918, 0.1619, 0.7133], ["O", 0.2925, 0.5122, 0.846], ["O", 0.6651, 0.0899, 0.9036], ["Zr", 0.654, 0.6847, 0.7433], ["O", 0.6412, 0.3544, 0.7669], ["Zr", 0.8271, 0.223, 0.8708], ["Zr", 0.6837, 0.2084, 0.6947], ["N", 0.837, 0.1928, 0.6679], ["O", 0.0032, 0.9091, 0.7644], ["O", 0.9948, 0.4743, 0.9609], ["O", 0.8179, 0.1617, 0.9582], ["N", 0.2652, 0.2866, 0.7239], ["Zr", 0.499, 0.1315, 0.8903], ["Ti", 0.858, 0.3229, 0.9393], ["Ti", 0.7047, 0.947, 0.9177], ["O", 0.6405, 0.102, 0.7747], ["O", 0.493, 0.1782, 0.7136], ["O", 0.6606, 0.3372, 0.6639], ["N", 0.9824, 0.9884, 0.6655], ["N", 0.144, 0.2131, 0.7954], ["N", 0.9272, 0.9436, 0.8354], ["Zr", 0.008, 0.3538, 0.699], ["O", 0.5042, 0.5024, 0.6643], ["N", 0.4771, 0.6831, 0.719], ["Zr", 0.3542, 0.6691, 0.7581], ["O", 0.0319, 0.505, 0.6654], ["Zr", 0.1465, 0.4524, 0.8821], ["Zr", 0.6748, 0.2496, 0.8084], ["Zr", 0.16, 0.657, 0.9424], ["N", 0.5111, 0.5013, 0.9538], ["N", 0.2822, 0.1007, 0.7626], ["O", 0.9105, 0.6831, 0.8452], ["O", 0.0624, 0.7199, 0.7215]]}, "definitions": "The barrier for holes is the channel's valence edge less the insulator's, and that for electrons is the insulator's conduction edge less the channel's. By our own rule, the glass's valence edge passes over one filled level for every 20 anions, which in oxides usually puts it 0.2 to 0.7 eV under the highest, and with nitrogen can put it further. Its conduction edge passes over up to as many empty levels that are spread over fewer than ten atoms.", "run_times": ["r²SCAN and HSE06 on the channel's crystal (4 atoms): 11 s on 16 vCPUs (Intel Xeon).", "melt, quench and vibrations of the glass with PET-MAD, 6 runs (104 atoms): 777 to 2,066 s each on 4 vCPUs (AMD EPYC, Intel Xeon).", "r²SCAN relaxation of the glass in the DFT code, 6 runs (104 atoms): 247 to 752 s each on 16 vCPUs (AMD EPYC, Intel Xeon).", "levels of the glass in the DFT code, once with HSE06 and twice with dielectric-dependent PBE0, 6 runs (104 atoms): 214 to 901 s each on 16 vCPUs (AMD EPYC, Intel Xeon).", "melt and quench of the insulator on the channel with PET-MAD, 10 runs (285 atoms): 660 to 2,384 s each on 16 vCPUs (AMD EPYC, Intel Xeon).", "r²SCAN relaxation of the stack in the DFT code, 10 runs (375 atoms): 342 to 733 s each on 16 vCPUs (AMD EPYC, Intel Xeon)."]}